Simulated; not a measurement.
{"formula": "CoBrF", "space_group": "C2/m", "property": "refractive index and optical absorption", "method": {"name": "r²SCAN+U+rVV10 by independent particles, moved to HSE06's gap, without excitons, local fields, phonons or spin–orbit coupling", "program": "dft", "known_error": "We have no test on magnets, and in our tests on 54 other crystals with direct gaps over 1.2 eV, it missed the refractive index measured below the gap by 3% on average."}, "notes": ["In a magnet one shift for all transitions is crude, and those within an ion's own shell, which colour many such crystals, are missing. Local fields would lower the index and the absorption most for light polarised perpendicular to its layers. In our tests on four layered semiconductors, that index less the one within the layers was 0.2 to 0.6 too high, so a large birefringence may be half the real one, and a small one many times too small or of the wrong sign.", "The onsets share the error of HSE06's gap. In our tests on 44 magnetic insulators of 3d metals, HSE06 missed the measured gap, mostly an edge of absorption, by 0.7 eV on average, and was usually too wide.", "The remaining notes are on the crystal's structure and ground state.", "In our tests on five chlorides and bromides, the gap in r²SCAN with a U was up to 1.5 eV too narrow. We have tested no fluoride, whose gap may be several eV too narrow.", "r²SCAN+U+rVV10 can choose the wrong magnetic order, or give one to a crystal that really has none."], "values": {"refractive_index_at_long_wavelengths": 1.85, "electronic_permittivity": 3.44, "refractive_index_at_589_nm": 1.89, "refractive_index_at_589_nm_by_polarisation": {"at 5° from a": 1.88, "nearly perpendicular to the ab plane": 1.9, "along b": 1.91}, "birefringence_at_long_wavelengths": 0.026, "birefringence_at_589_nm": 0.029, "abbe_number": 30, "onset_of_direct_absorption_at_1_per_μm_eV": 3.81, "onset_above_band_gap_eV": 0.19, "onset_of_direct_absorption_at_10_per_μm_eV": 4.81, "direct_absorption_at_589_nm_per_μm": 0, "efficiency_of_an_ideal_solar_cell_0.5_μm_thick_by_direct_absorption_percent": 0.3}, "structure": {"cell": {"a": 11.587, "b": 3.484, "c": 5.803, "beta": 110.23}, "sites": [["Co", "4i", 0.2517, 0, 0.2355], ["Br", "4i", 0.3938, 0, 0.6797], ["F", "4i", 0.1747, 0, 0.8617]], "relaxed_in": "r²SCAN+U+rVV10 (U = 2.3 eV on Co)", "starting_structure": "a calculated one from the Alexandria database"}, "ground_state": {"method": "r²SCAN+U+rVV10", "program": "dft", "energy_above_hull_meV_per_atom": 65, "magnetic_order": "antiferromagnetic"}, "notes_on_the_results": {"notes": ["Every transition is moved up by 0.95 eV, which makes the least direct gap 3.63 eV, as in HSE06. That is also its band gap, to within 0.02 eV.", "The transition across r²SCAN+U+rVV10's least direct gap is forbidden or nearly so: its Kane energy 2|p|²/m is under 0.01 eV. The first transition at that point whose mean Kane energy is 1 eV or more lies 2.18 eV higher.", "Some polarisation reaches 1 per μm at 3.78 eV, and at 4.57 eV all of them do, a spread of 0.79 eV. The first polarisation lies along b and the last at 52° from c, 90° apart. In between, the strongest absorption falls back to 1.6 per μm, at 4.28 eV.", "Up to 11 eV, the mean ε₂, smoothed by 0.1 eV, has peaks of 0.26 at 3.9 eV, 1.6 at 5.7 eV and 4.8 at 10.2 eV."]}, "run_times": {"this_property": ["HSE06 single point with band energies (12 atoms, 36 k-points, bands at 3 k-points, spin-polarised): 43 s on 16 vCPUs (Intel Xeon).", "r²SCAN+U+rVV10 single point with independent-particle optics (12 atoms, 240 k-points, 120-point k-mesh for the optics, 126 bands, k·p interpolation between the k-points, spin-polarised): 64 s on 16 vCPUs (Intel Xeon).", "r²SCAN+U+rVV10 single point with independent-particle optics (12 atoms, 240 k-points, 1 k-point for the optics, 42 empty bands, spin-polarised): 66 s on 16 vCPUs (Intel Xeon).", "Together these used 46 vCPU-minutes."]}}